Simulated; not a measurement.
{"formula": "AmS2O9", "space_group": "P-1", "property": "band gap", "method": {"name": "HSE06, without phonons or spin–orbit coupling", "program": "our DFT code", "known_error": "We have no test on such magnets, and in our tests on four magnetic dioxides of actinides HSE06 missed the measured gap by 0.3 eV on average."}, "notes": ["With americium this gap may depend on the code: in our one test, of its diiodide, VASP's was 0.4 eV narrower than our DFT code's.", "Spin–orbit coupling, which is left out, splits a partly filled f shell, and may change this gap markedly.", "Coordinates of k are in the reciprocal axes of the conventional cell.", "The remaining notes are on the crystal's structure and ground state.", "Nearly all the compounds of Am from which the hull is built are copies of like elements' compounds, so a missing competing phase is likelier than usual.", "A partly filled 5f shell has several states in r²SCAN, and a calculation can end in one that is up to 0.1 eV per atom above the lowest, with another gap and another ranking of the magnetic orders. In our tests against measurement, r²SCAN bound trivalent americium too weakly, by about 0.8 eV for each Am atom, and tetravalent by 0.4. So it can make americium divalent where it really isn't.", "r²SCAN puts the filled 5f levels of americium too high and the empty ones too low, so the real gap may be much wider than r²SCAN's, as it was by 1.5 to 2 eV in our tests of three dioxides.", "r²SCAN can choose the wrong magnetic order, or give one to a crystal that really has none."], "caution": "The crystal's structure or ground state is in some doubt; see the notes after the results.", "values": {"band_gap_eV": 2.77, "gap_type": "direct", "valence_top_at": "Γ", "conduction_bottom_at": "Γ", "least_direct_gap_eV": 2.77, "band_gap_with_spin_orbit_eV": null}, "structure": {"cell": {"a": 6.4, "b": 6.807, "c": 8.044, "alpha": 88.04, "beta": 79.29, "gamma": 76.3}, "sites": [["Am", "2i", 0.2049, 0.2094, 0.2546], ["S", "2i", 0.0179, 0.7543, 0.1468], ["S", "2i", 0.4005, 0.2538, 0.6489], ["O", "2i", 0.0327, 0.7877, 0.6065], ["O", "2i", 0.0232, 0.2912, 0.0169], ["O", "2i", 0.0977, 0.5736, 0.2391], ["O", "2i", 0.1469, 0.903, 0.139], ["O", "2i", 0.212, 0.1305, 0.7422], ["O", "2i", 0.3328, 0.3197, 0.4886], ["O", "2i", 0.3964, 0.4122, 0.7609], ["O", "2i", 0.4071, 0.9132, 0.3766], ["O", "2i", 0.4428, 0.2046, 0.1161]], "relaxed_in": "r²SCAN", "starting_structure": "a guess, made by putting other elements into another crystal's structure, with its cell estimated from like compounds, by learned potentials and a fit to DFT's volumes"}, "ground_state": {"method": "r²SCAN", "program": "our DFT code", "energy_above_hull_meV_per_atom": 71, "band_gap_eV": 1.27, "band_gap_with_spin_orbit_eV": 1.31, "magnetic_order": "ferromagnetic", "kind_of_order_is_decided_in_this_method": false}, "notes_on_the_results": {"notes": ["Both edges belong to the majority spin.", "The conduction bands are as low at the zone-boundary point k = (0.5, 0, 0.5), to within 0.01 eV.", "HSE06 with spin–orbit coupling isn't set up here for magnets. The change that the coupling makes in r²SCAN would leave a gap of 2.80 eV, but what it does to this partly filled shell there needn't hold in HSE06.", "The remaining notes are on the crystal's structure and ground state.", "The ground state's moments on americium are the spins alone, without the orbital moments that spin–orbit coupling brings. The real moments on americium, and their order, may be quite different, or they may vanish.", "The magnetic order is undecided, since the lowest states are too close to rank with confidence."]}, "run_times": {"this_property": ["Our DFT code, HSE06 single point with band energies, 2 runs (24 atoms, 24 k-points, bands at 7 k-points, spin-polarised): 11 to 13 min each on 16 vCPUs (Intel Xeon).", "Our DFT code, PBEsol+U single point, 2 runs (24 atoms, 12 k-points, spin-polarised): 25 to 33 s each on 4 vCPUs (Intel Xeon).", "Our DFT code, PBEsol+U search for the lowest filling of the orbitals (24 atoms, 12 k-points, spin-polarised, light settings): 67 s on 4 vCPUs (Intel Xeon).", "Together these used 6.7 vCPU-hours."]}}